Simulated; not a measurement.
{"formula": "Sr2NbO3N", "space_group": "Cmcm", "property": "band gap", "method": {"name": "HSE06, without phonons or spin–orbit coupling, but for the values that name the coupling", "program": "dft", "known_error": "In our tests on 150 semiconductors to which it gave 1 to 4 eV, HSE06 missed the measured gap by 0.3 eV on average, and was up to about 1 eV too narrow in ionic ones."}, "notes": ["Coordinates of k are in the reciprocal axes of the conventional cell."], "structure": {"cell": {"a": 12.493, "b": 5.794, "c": 5.724}, "sites": [["Sr", "8g", 0.144, 0.2265, 0.25], ["Nb", "4c", 0, 0.7305, 0.25], ["O", "4a", 0, 0, 0], ["O", "8g", 0.1609, 0.7747, 0.25], ["N", "4b", 0, 0.5, 0]], "relaxed_in": "r²SCAN", "starting_structure": "a calculated one from the Open Quantum Materials Database"}, "values": {"band_gap_eV": 1.52, "gap_type": "direct", "valence_top_at": "zone-boundary point k = (1, 0, 0)", "conduction_bottom_at": "zone-boundary point k = (1, 0, 0)", "least_direct_gap_eV": 1.52, "band_gap_with_spin_orbit_eV": 1.52}, "ground_state": {"method": "r²SCAN", "program": "dft", "energy_above_hull_meV_per_atom": 0, "band_gap_eV": 0.97, "magnetic_order": "none"}, "notes_on_the_results": {"notes": ["The valence bands are as high at Γ, to within 0.01 eV.", "Spin–orbit coupling doesn't change the gap in r²SCAN on this structure, and so is taken not to change HSE06's."]}, "run_times": {"this_property": ["HSE06 single point with band energies (14 atoms, 90 k-points, bands at 1 k-point): 29 s on 16 vCPUs (AMD EPYC).", "r²SCAN+SOC single point with band energies (14 atoms, 96 k-points, with a search for the band edges over many further k-points): 13 s on 16 vCPUs (AMD EPYC).", "Together these used 11 vCPU-minutes.", "Of these, the runs added for a study of the band edges with spin–orbit coupling (methods run: r²SCAN+SOC) used 3.5 vCPU-minutes.", "A calculation may also rest on runs that weren't added for it."]}}